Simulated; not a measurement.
{"formula": "BaSb2Se4", "space_group": "P2_1/c", "property": "Bader charges", "method": {"name": "r²SCAN+rVV10, with Bader's analysis of the density", "program": "our DFT code", "known_error": "In our tests on over 100 crystals, our DFT code's and VASP's mean charges of an element differed by 0.01 e in the median, and by about 0.3 e at most, in perchlorates, where our DFT code's match a calculation with all the electrons."}, "notes": ["Sites are numbered by element in the order of the structure's list, and are given only where an element's atoms differ by 0.05 e or more.", "A Bader charge is not an oxidation state: in a salt it's usually smaller, and in an alloy it also counts how the atoms share the space.", "Our own script averages the atoms' charges, and gives any maximum of the density on a bond between two like atoms of a non-metal or metalloid to those atoms.", "The values leave out spin–orbit coupling.", "The remaining notes are on the crystal's structure and ground state.", "The gap in r²SCAN+rVV10 is typically 20 to 30% too narrow, by our tests."], "values": {"mean_charges_e": {"Ba": 1.48, "Sb": 1.0, "Se": -0.87}, "charges_of_unlike_sites_e": {"Sb1": 0.98, "Sb2": 0.96, "Sb3": 1.01, "Sb4": 1.05, "Se1": -0.75, "Se2": -0.85, "Se3": -1.02, "Se4": -0.82, "Se5": -0.84, "Se6": -1.04, "Se7": -0.8, "Se8": -0.84}, "mean_basin_volumes_Å3": {"Ba": 27.4, "Sb": 24.3, "Se": 32.7}}, "structure": {"cell": {"a": 8.572, "b": 20.863, "c": 12.495, "beta": 132.21}, "sites": [["Ba", "4e", 0.1572, 0.1913, 0.1053], ["Ba", "4e", 0.3378, 0.7039, 0.8951], ["Sb", "4e", 0.0106, 0.5058, 0.3551], ["Sb", "4e", 0.1611, 0.6224, 0.1422], ["Sb", "4e", 0.3773, 0.1108, 0.882], ["Sb", "4e", 0.3956, 0.0347, 0.5936], ["Se", "4e", 0.0168, 0.0362, 0.6654], ["Se", "4e", 0.1906, 0.6454, 0.3595], ["Se", "4e", 0.2017, 0.2172, 0.8564], ["Se", "4e", 0.2321, 0.1553, 0.5717], ["Se", "4e", 0.2343, 0.5879, 0.6787], ["Se", "4e", 0.3174, 0.7301, 0.1461], ["Se", "4e", 0.3643, 0.0584, 0.0695], ["Se", "4e", 0.3978, 0.0758, 0.3967]], "relaxed_in": "r²SCAN+rVV10", "starting_structure": "a measured one from the Crystallography Open Database"}, "ground_state": {"method": "r²SCAN+rVV10", "program": "our DFT code", "energy_above_hull_meV_per_atom": 0, "magnetic_order": "none"}, "run_times": {"this_property": ["Our DFT code, r²SCAN+rVV10 single point with Bader charges (56 atoms, 24 k-points): 2.8 min on 16 vCPUs (AMD EPYC)."]}}